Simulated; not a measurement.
{"formula": "CaC2S2O6F6", "space_group": "R-3", "property": "one free layer's structure and bands, and the energy to peel it off the crystal", "method": {"name": "r²SCAN+rVV10, with HSE06 for the gap that is marked so", "program": "dft", "known_error": "In our tests its exfoliation energies lay within the wide scatter of measurements for three crystals and 35% under the one measurement for a fourth, the gaps of 11 monolayers were on average a fifth narrower than tunnelling spectra give on a substrate (which itself narrows them), and the ionisation energies of three dichalcogenides were within 0.15 eV of the usual values on a substrate, so that with the narrow gaps their affinities came out 0.4 to 0.6 eV too large, while wide-gap BN's ionisation energy was 1.5 eV too small. Those tests were all without HSE06."}, "notes": ["The layer's values leave out spin–orbit coupling.", "The shortest contact between the crystal's layers is F–F.", "The layer was relaxed with about 14 Å of vacuum between its images, keeping its symmetry, and wasn't tested for distortions or unstable vibrations. Its cell is converged to about 0.3% by its stress, with any steps made between relaxations in fixed cells.", "The space group and the ground state are the bulk crystal's, as are the sizes of the errors in the later notes, though their warnings about the method hold for the layer too.", "The remaining notes are on the crystal's structure and ground state.", "The gap in r²SCAN+rVV10 is typically 20 to 30% too narrow, by our tests."], "caution": "Some of these results are doubtful; see the notes after them.", "values": {"exfoliation_energy_meV_per_Å2": 8.3, "exfoliation_energy_meV_per_atom": 12, "layer_band_gap_eV": 7.38, "layer_gap_is_direct": false, "layer_least_direct_gap_eV": 7.59, "layer_valence_top_at": "M", "layer_conduction_bottom_at": "Γ", "layer_band_gap_hse06_eV": 8.49, "layer_ionisation_energy_eV": 8.27, "layer_electron_affinity_eV": 0.9, "layer_magnetic_order": "none", "layer_thickness_between_outermost_nuclei_Å": 8.07, "layer_strain_when_freed_percent": 0.0, "layer_spacing_in_the_crystal_Å": 10.39, "shortest_contact_between_layers_Å": 2.95}, "structure": {"free_layer": {"layer_group_in_its_standard_setting": "p-3", "cell": {"a": 5.236, "b": 5.236, "gamma": 120.0}, "columns": ["element", "x", "y", "height_Å"], "atoms": [["Ca", 0.0, 0.0, 0.0], ["C", 0.3333, 0.6667, -3.588], ["C", 0.6667, 0.3333, 3.588], ["S", 0.3333, 0.6667, -1.744], ["S", 0.6667, 0.3333, 1.744], ["O", 0.0757, 0.6881, -1.382], ["O", 0.3119, 0.3876, -1.382], ["O", 0.6124, 0.9243, -1.382], ["O", 0.3876, 0.0757, 1.382], ["O", 0.6881, 0.6124, 1.382], ["O", 0.9243, 0.3119, 1.382], ["F", 0.0869, 0.4353, -4.033], ["F", 0.3483, 0.9131, -4.033], ["F", 0.5647, 0.6516, -4.033], ["F", 0.4353, 0.3483, 4.033], ["F", 0.6516, 0.0869, 4.033], ["F", 0.9131, 0.5647, 4.033]], "relaxed_in": "r²SCAN+rVV10"}, "bulk_crystal": {"cell": {"a": 5.236, "c": 31.18}, "sites": [["Ca", "3a", 0, 0, 0], ["C", "6c", 0, 0, 0.2182], ["S", "6c", 0, 0, 0.2773], ["O", "18f", 0.0536, 0.4098, 0.3778], ["F", "18f", 0.0325, 0.254, 0.204]], "relaxed_in": "r²SCAN+rVV10", "starting_structure": "a calculated one from the Materials Cloud three-dimensional crystals database, as copied in the data set Massive Atomic Diversity"}}, "ground_state": {"method": "r²SCAN+rVV10", "program": "dft", "energy_above_hull_meV_per_atom": 152, "magnetic_order": "none"}, "notes_on_the_results": {"notes": ["Where the edges lie is less sure than the gap, since other valleys may come close.", "In HSE06, by the DFT code, at the same positions and without spin–orbit coupling, the layer's gap is 8.49 eV, indirect by 0.20 eV. The crystal's gap in HSE06 is 8.56 eV.", "The lowest empty level lies so near the vacuum's that it may be a diffuse state, which spreads out from the layer's faces. Its depth, and so the gap and the affinity, can depend much on the functional."]}, "run_times": {"this_property": ["r²SCAN+rVV10 single point, 6 runs (17 atoms): from 8 s to 12 s (both of those: 75 k-points) on 4 vCPUs (AMD EPYC), summing to 58 s.", "r²SCAN+rVV10 single point (17 atoms, 75 k-points): 8 s on 16 vCPUs (AMD EPYC).", "r²SCAN+rVV10 relaxation in a fixed cell (17 atoms, 25 k-points, cell with vacuum, 9 steps): 8 s on 16 vCPUs (AMD EPYC).", "r²SCAN+rVV10 single point with band energies, 2 runs (17 atoms, 25 k-points, cell with vacuum): 6 s (bands at 25 k-points) and 8 s (bands at 24 k-points) on 16 vCPUs (AMD EPYC).", "HSE06 single point (17 atoms, 16 k-points, cell with vacuum): 12 s on 16 vCPUs (AMD EPYC).", "HSE06 single point with band energies (17 atoms, 25 k-points, bands at 1 k-point): 9 s on 16 vCPUs (AMD EPYC).", "Together these used 17 vCPU-minutes."]}}